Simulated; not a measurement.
{"formula": "TiNbSnN", "space_group": "P-6m2", "property": "orbital make-up of the electronic states", "method": {"name": "r²SCAN, with Löwdin's projections of the states", "program": "our DFT code", "known_error": "In our tests on 61 crystals, our DFT code and VASP agreed within 0.05 eV on a centre and 1 point on a share nine times in ten, but another choice of orbitals often changes a share by 10 to 60% of itself, and typically moves a centre by 0.1 eV, or by 0.3 for an early metal's d and 0.7 for a metal's p."}, "notes": ["Our DFT code projects the states on free atoms' orbitals, made orthogonal by Löwdin's method, and our own script averages over energy, so counts and shares are approximate.", "A shell's centre is the mean energy of the middle 80% of its filled states, over all its element's atoms, and its marks are the means around their 10% and 90% points. Its count includes its share of the bonds, so a formally empty shell has one too.", "What a shell has below the lowest energy that is counted, as in the 2s bands of N, O and F, is left out, so its count can be short.", "Energies are from the Fermi level, and states are counted down to −12 eV, or −17 for Sn 5s. A shell may have gaps between its marks, so its centre is a mean and needn't be a level. Weight in a distant band can pull a mark far out, and the centre too.", "Densities of states are of both spins, and are converged to about 5%, except beside narrow peaks and in dips. Those at the Fermi level are averaged over about 0.1 eV, so beside a steep edge they take in its tail.", "The rest of the states lies in shells that aren't named, such as most elements' outer s, or in no orbital, as between the atoms. Most metals' empty p shells aren't projected on, so their neighbours' counts and shares take in part of that weight.", "These states are calculated without spin–orbit coupling, which would split Sn 5p."], "structure": {"cell": {"a": 3.188, "c": 13.621}, "sites": [["Ti", "2g", 0, 0, 0.3305], ["Nb", "2h", "1/3", "2/3", 0.1705], ["Sn", "1a", 0, 0, 0], ["Sn", "1d", "1/3", "2/3", 0.5], ["N", "2i", "2/3", "1/3", 0.2598]], "relaxed_in": "r²SCAN", "starting_structure": "a calculated one from the Open Quantum Materials Database"}, "values": {"filled_shells": {"Ti 3d": {"electrons_per_atom": 2.8, "centre_eV": -2.83, "lower_mark_eV": -6.4, "upper_mark_eV": -0.3}, "Nb 4d": {"electrons_per_atom": 4.1, "centre_eV": -3.02, "lower_mark_eV": -6.7, "upper_mark_eV": -0.4}, "Sn 5s": {"electrons_per_atom": 1.4, "centre_eV": -8.02, "lower_mark_eV": -10.9, "upper_mark_eV": -3.7}, "Sn 5p": {"electrons_per_atom": 2.8, "centre_eV": -3.79, "lower_mark_eV": -8.3, "upper_mark_eV": -1.4}, "N 2p": {"electrons_per_atom": 4.0, "centre_eV": -6.04, "lower_mark_eV": -7.0, "upper_mark_eV": -4.6}}, "states_at_the_fermi_level_per_eV_per_atom": 0.43, "mean_states_per_eV_per_atom_in_ranges_from_the_fermi_level": {"−1.5 to 0 eV": 0.44, "−0.3 to 0 eV": 0.53, "0 to 0.3 eV": 0.46, "0 to 1.5 eV": 0.7}, "shares_at_the_fermi_level_percent": {"Nb 4d": 40, "Ti 3d": 39, "Sn 5p": 11, "N 2p": 5, "Sn 5s": 2, "the rest": 4}, "states_at_the_fermi_level_per_eV_per_atom_of_its_element": {"Ti 3d": 0.67, "Nb 4d": 0.68, "Sn 5s": 0.027, "Sn 5p": 0.19, "N 2p": 0.082}}, "ground_state": {"method": "r²SCAN", "program": "our DFT code", "energy_above_hull_meV_per_atom": 132, "magnetic_order": "none"}, "notes_on_the_results": {"notes": ["Within 1.5 eV of the Fermi level the density of states, per eV and atom and averaged over about 0.1 eV, is highest (0.95) at +0.70 eV. Within 1.5 eV of the Fermi level it is lowest (0.23) at −1.40 eV."]}, "run_times": {"this_property": ["Our DFT code, r²SCAN single point with density of states (8 atoms, 507 k-points, 2,880-point k-mesh for the density of states): 88 s on 4 vCPUs (Intel Xeon)."]}}